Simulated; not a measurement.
{"formula": "CsLuCdTe3", "space_group": "Cmcm", "property": "Seebeck coefficient against doping and temperature", "of": {"carriers": "holes"}, "method": {"name": "Boltzmann equation at a constant relaxation time, on r²SCAN's bands with spin–orbit coupling and without rVV10", "program": "The DFT code and BoltzTraP2 26.3.1", "known_error": "In our only tests with gaps over 1 eV in r²SCAN, on three oxides and TiCoSb, whose gaps reach 2.2 eV, it fell short of all 14 measured coefficients, typically by a third. Our checks add no k-points between the lines that a note describes, so a value can occasionally be off by several times what they show, above all where many bands cross near an edge, as in a supercell."}, "notes": ["Each mass is that of one parabolic band with as many holes and the same conductivity or Seebeck coefficient.", "While one sign of carrier conducts, the coefficient depends on how the relaxation time changes with energy, and not on its length. The second set of values has scattering in proportion to the density of states, which in doped crystals missed measurements by more, nearly always falling short, and sometimes had the wrong sign.", "The highest power factor is sought among the dopings of 10¹⁷ to 10²¹ per cm³ that give the coefficient the carriers' own sign, and leave the Fermi level within 0.5 eV of the gap.", "Doping only moves the Fermi level in the static crystal's bands, which is crude at 10²¹ per cm³. Phonon drag and polarons are left out, and whether the crystal can be so doped or so heated isn't calculated.", "The remaining notes are on the crystal's structure and ground state.", "The gap in r²SCAN+rVV10 is typically 20 to 30% too narrow, by our tests.", "With spin–orbit coupling a gap in r²SCAN+rVV10 is usually too narrow, so it needn't be nearer the real one than the gap without."], "caution": "Some of these results are doubtful; see the notes after them.", "structure": {"cell": {"a": 4.438, "b": 16.738, "c": 11.662}, "sites": [["Cs", "4c", 0, 0.2507, 0.25], ["Lu", "4a", 0, 0, 0], ["Cd", "4c", 0, 0.5422, 0.25], ["Te", "4c", 0, 0.9365, 0.25], ["Te", "8f", 0, 0.3771, 0.5419]], "relaxed_in": "r²SCAN+rVV10", "starting_structure": "a measured one from the Crystallography Open Database"}, "values": {"net_doping_per_cm3": [1e+18, 1e+19, 1e+20, 1e+21], "seebeck_coefficient_microvolt_per_K": {"300 K": [414, 225, 87, 22], "600 K": [522, 327, 154, 43], "900 K": [585, 388, 203, 65]}, "seebeck_coefficient_with_scattering_by_density_of_states_microvolt_per_K": {"300 K": [346, 159, 38, -1], "600 K": [446, 252, 88, 2], "900 K": [508, 312, 132, 11]}, "seebeck_coefficient_by_axis_microvolt_per_K": {"a": {"300 K": [415, 226, 86, 23], "600 K": [521, 326, 151, 49], "900 K": [584, 387, 202, 74]}, "b": {"300 K": [398, 208, 70, 35], "600 K": [520, 326, 174, 62], "900 K": [612, 416, 241, 81]}, "c": {"300 K": [414, 227, 89, 17], "600 K": [524, 329, 155, 30], "900 K": [584, 387, 200, 46]}}, "conductivity_over_relaxation_time_1e18_per_ohm_m_s": {"300 K": [0.067, 0.64, 5.1, 28], "600 K": [0.053, 0.52, 4.5, 26], "900 K": [0.044, 0.43, 3.9, 25]}, "conductivity_over_relaxation_time_by_axis_1e18_per_ohm_m_s": {"a": {"300 K": [0.11, 1.1, 8.7, 44], "600 K": [0.09, 0.89, 7.7, 43], "900 K": [0.074, 0.73, 6.7, 42]}, "b": {"300 K": [0.011, 0.1, 0.62, 7.5], "600 K": [0.0076, 0.074, 0.61, 7.0], "900 K": [0.0067, 0.066, 0.62, 6.3]}, "c": {"300 K": [0.075, 0.72, 5.8, 32], "600 K": [0.06, 0.59, 5.2, 29], "900 K": [0.05, 0.49, 4.5, 26]}}, "undoped_seebeck_coefficient_microvolt_per_K": {"900 K": -90}, "undoped_seebeck_coefficient_with_scattering_by_density_of_states_microvolt_per_K": {"900 K": 132}, "undoped_seebeck_coefficient_by_axis_microvolt_per_K": {"a": {"900 K": -301}, "b": {"900 K": 700}, "c": {"900 K": 405}}, "undoped_conductivity_over_relaxation_time_1e18_per_ohm_m_s": {"900 K": 0.0003}, "undoped_conductivity_over_relaxation_time_by_axis_1e18_per_ohm_m_s": {"a": {"900 K": 0.00064}, "b": {"900 K": 2.6e-05}, "c": {"900 K": 0.00023}}, "undoped_carriers_of_each_sign_per_cm3": {"900 K": 3200000000000000.0}, "fermi_level_below_the_valence_band_top_eV": {"300 K": [-0.06, 0.01, 0.12, 0.4], "600 K": [-0.18, -0.06, 0.09, 0.39], "900 K": [-0.34, -0.16, 0.04, 0.37]}, "conductivity_mass_in_electron_masses": {"300 K": [0.42, 0.44, 0.56, 1.0], "600 K": [0.53, 0.54, 0.63, 1.1], "900 K": [0.65, 0.65, 0.72, 1.1]}, "seebeck_mass_in_electron_masses": {"300 K": [0.54, 0.55, 0.66, 0.73], "600 K": [0.62, 0.63, 0.68, 0.72], "900 K": [0.68, 0.68, 0.71, 0.74]}, "highest_power_factor_over_relaxation_time_1e10_W_per_m_K2_s": {"300 K": 4.1, "600 K": 11, "900 K": 17}, "doping_at_that_power_factor_per_cm3": {"300 K": 5e+19, "600 K": 1e+20, "900 K": 2e+20}, "seebeck_coefficient_at_that_power_factor_microvolt_per_K": {"300 K": 122, "600 K": 144, "900 K": 152}, "gap_of_these_bands_eV": 1.6}, "ground_state": {"method": "r²SCAN+rVV10", "program": "dft", "energy_above_hull_meV_per_atom": 0, "magnetic_order": "none"}, "notes_on_the_results": {"notes": ["The bands have a gap of 1.60 eV, against a gap of 1.85 eV without spin–orbit coupling.", "Within 0.3 eV of their top, the valence bands have maxima at Γ (one valley) and at Γ (one valley, 0.21 eV lower).", "The sums count the calculated bands' states within 1.2 eV of the band edges, with BoltzTraP2's limit on the Fermi function's argument (fd._FD_XMAX) set to 60. For the second set, our script finds the mean squared velocity at each energy in bins of 0.005 meV, on up to eight randomly shifted k-meshes.", "BoltzTraP2 interpolated the bands from 216 k-points that symmetry leaves distinct, and misses further points near the edges by about 1 meV. The crystal's lattice planes lie up to 11.7 Å apart, so each k-point near a band edge was put on a line of 12 across the zone, at right angles to those planes. As a check, the sums were repeated with lines of half as many, and with a Fourier series that is smoother from one line to the next, each time with other random shifts. That changes the given tables of Seebeck coefficients and conductivities by 5% or less, with a coefficient's size taken as at least 86 μV/K and at most 500.", "The undoped values hang on the gap, and the coefficient above all on the assumption that electrons and holes have the same relaxation time. At 900 K the two sets disagree even in its sign, so the bands alone don't settle it. At 900 K they hold only for a perfect crystal, since a real one's defects can outnumber so few carriers. At 300 and 600 K so few carriers cross the gap that they aren't given.", "The values without an axis are for grains of all orientations side by side. It can conduct under 5% as well along b as it does at best, so the coefficient there is of little use."]}, "run_times": {"this_property": ["r²SCAN single point, 2 runs (12 atoms): 19 s (120 k-points) and 22 s (24 k-points) on 4 vCPUs.", "r²SCAN single point with band energies, 2 runs (12 atoms, 24 k-points): 30 s (bands at 8 k-points) and 33 s (bands at 48 k-points) on 4 vCPUs (Intel Xeon Platinum 8488C).", "r²SCAN+SOC single point with band energies, 3 runs (12 atoms, 24 k-points): from 34 s (bands at 28 k-points) to 93 s (bands at 67 k-points) on 16 vCPUs (Intel Xeon), summing to 3.0 min.", "r²SCAN+SOC single point with band energies (12 atoms, 24 k-points, bands at 101 k-points): 2.9 min on 16 vCPUs (Intel Xeon).", "BoltzTraP2, band interpolation and Boltzmann transport, 3 runs (12 atoms, 10 bands): from 15 s (216 irreducible k-points) to 17 s (167 irreducible k-points) on 4 vCPUs (Intel Xeon), summing to 48 s.", "BoltzTraP2, band interpolation and search for valleys (12 atoms, 10 bands, 121 irreducible k-points): 2 s on 4 vCPUs (AMD EPYC).", "Together these used 1.7 vCPU-hours."]}}